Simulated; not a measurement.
{"property": "capture of carriers at a defect's level", "host": "Hf₀.₅Zr₀.₅O₂ in hafnia's polar orthorhombic form, with Hf and Zr in alternate (001) planes", "formula": "HfZrO4", "space_group": "Pc", "defect": "F on a site of O next to a vacancy of O", "symbol": "F_O–v_O", "level": "(+3/+2)", "lies_on": "site 1 of O's 4 kinds (1 Hf and 2 Zr at a mean 2.11 Å in the crystal) and site 2 of O's 4 kinds (2 Hf and 1 Zr at a mean 2.11 Å in the crystal)", "series": ["Capture at the levels of F_O–v_O in Hf₀.₅Zr₀.₅O₂ in hafnia's polar orthorhombic form, with Hf and Zr in alternate (001) planes", "Capture at the (+3/+2) level of F_O in Hf₀.₅Zr₀.₅O₂ in hafnia's polar orthorhombic form, with Hf and Zr in alternate (001) planes, alone and with a neighbouring defect", "Capture at the (+3/+2) level of v_O in Hf₀.₅Zr₀.₅O₂ in hafnia's polar orthorhombic form, with Hf and Zr in alternate (001) planes, alone and with a neighbouring defect"], "method": "Every value is calculated by DFT, and not measured, in our plane-wave PAW DFT code. Each is under its method's name: the screened hybrid HSE06; DD-r²SCAN, which is r²SCAN with a share of 1/ε∞ = 0.205 of unscreened exact exchange; the middle-range hybrid HISS; or plain r²SCAN, whose gap is too narrow. The cell has 144 sites, on r²SCAN's lattice, with one mean-value k-point and smooth cutoffs centred on 510 eV (HSE06 and HISS) and 570 eV (DD-r²SCAN and r²SCAN). Each charge's start came from a search of many sites, shapes and spins in r²SCAN and HSE06, on an earlier build. HSE06 relaxed those starts. To find two states that a downhill path joins, one charge's structure is then given the other charge and relaxed. Each method relaxed both states at those spins, and followed each along the line through the minima, with closed shells kept unpolarised. Lower electronic states were searched for at both minima's structures, and not at the other points. The points take a looser SCF tolerance than the default, which moved a test's energy by under 0.2 meV. Where the carrier leaves its orbital on the defect, the difference of the two curves is extended as a straight line. Levels have Kumagai and Oba's correction (Phys. Rev. B 89, 195205), and count from that method's own band edges. The ions beyond the cell are added, as a second vibration that a point charge displaces, to the relaxation energies, Huang–Rhys factors, light, barriers and cross-sections. Cross-sections follow Alkauskas, Yan and Van de Walle (Phys. Rev. B 90, 075202), on each method's anharmonic curves. All take HSE06's electron–phonon coupling with the bands within 26 meV of the edge, uncorrected for the cell's charge, and a point charge's Sommerfeld factor at HSE06's harmonic mean mass. That analysis is by our own code. There is no spin–orbit coupling, dispersion term, vibrational entropy or narrowing of the gap by vibrations.", "lab_check": {"result": "This kind missed most of the marks that were set before it was compared with measurements. Only its levels passed. The figures are HSE06's, mostly for Si, Ge and GaN, and no gate oxide or silicon nitride was checked.", "levels": "Passed in HSE06 and DD-r²SCAN, and missed in the other two. 55 of 57 were found, and missed by 0.13 eV on average (10% of the gap), and by up to 0.67. DD-r²SCAN's missed by 0.13, HISS's by 0.18 and r²SCAN's by 0.28. Differences within a host missed by 0.14 eV, which is 90% of their mean size, though those over 0.2 eV had the right sign in 93% of pairs. The only three in oxides (Ga₂O₃ and ZnO) were all about 0.4 eV too shallow (34 to 71% of their depth). HSE06's gaps of GaN and AlN are 8% too narrow, and the other hybrids' 5 to 16% too wide. Oxides' gaps may be further off.", "relaxation_energies": "Missed. 20 were too large by 0.17 eV on average (53% of the measured mean), as an offset and not a factor, and the other hybrids' were larger still. In GaN about 0.07 eV of that comes from how the measured ones are defined. Changes within a host were good to 28%, and those over 0.1 eV had the right sign in 96% of pairs. Ten phonon energies were 37% too low, largely as they leave out the ions beyond the cell.", "light": "Missed. All 16 energies were too low, by 0.45 eV on average (17%; DD-r²SCAN's missed by 12% and HISS's by 11%) and by up to 1.3 in ZnO, though changes over 0.2 eV within a host all had the right sign. Ten widths in GaN were within 11% on average, but their order was unreliable.", "cross_sections": "Missed badly. 30 of 44 got a value. The 16 that release under three times their relaxation energy were off by a median factor of 10, and by up to 10⁵. The other 14 were off by a median factor of about 6,000, and by up to 10¹⁰ or more, nearly all too low, as were all 7 at attractive centres.", "barriers": "Missed. The cross-sections' own had a value for only 11, which missed by 0.02 eV on average, or as much as their size. Of the 16 classical barriers on the curves, 8 were under 0.1 eV, and the rest were 0.12 to 2.3 eV. So a high barrier or a small cross-section here doesn't show that the real capture is slow."}, "known_error": "A random sample, of 69 levels of 25 defects, was repeated in HSE06 in a cell about twice as large, at one k-point. In gaps over 2 eV the levels moved by 0.3% of the gap on average, the relaxation energies by 1.5% of their mean and the barriers by 5% of theirs. In narrower gaps those were 1.3%, 7% and 27%, the last mostly in a few cases. Cross-sections typically moved under twofold, but at worst by over 10⁵ (in Ge). By the later, fuller set of those repeats, about one in nine distances between the minima, and one in seven Huang–Rhys factors, moved by 10% or more. Searching 26 crossings in all coordinates changed their barriers by about 20% of their mean, and lowered 5 by over 0.1 eV. In a small cell, VASP's HSE06 repeated 172 sums of the two relaxation energies to 0.3% of their mean in the wider gaps, and to 0.5% in the narrower. In one more it ended in another electronic state, and was 55% higher. A barrier that rests on an extended curve is rough. Searching 61 defects again, with three times the random moves, found a lower state at 7 of their 183 stable charges (4%).", "definitions": "Q is the mass-weighted distance along the straight line from the higher charge's minimum (x = 0) to the lower's (x = 1). A charge's relaxation energy is its energy at the other's structure above its own minimum. Its phonon energy is from the cell's curvature along Q about that minimum, and its Huang–Rhys factor counts the phonons in its relaxation. A barrier on the curves is the least classical energy at which the two states meet, with the carrier at its band's edge. Tunnelling or a crossing off the line can make a real activation energy far lower, and a repulsive centre's field adds to it. Marcus's is (released − λ)²/4λ, for the mean relaxation energy λ, where the two are within twofold. A capture is inverted if it releases more than the final charge's relaxation energy. Light's energies are vertical ones, between the level and that band's edge. They're given where they lie in the gap and both charges keep the carrier on the defect, and don't show that it glows. A width is at half height, for a Gaussian. It takes one vibration along the line for all those in the cell, and so is narrower than they would give wherever soft and stiff ones both take part. A cross-section is for direct capture by many phonons alone, into one final structure, and is the coefficient over √(3kT/m), with the density-of-states mass. It leaves out capture through excited or hydrogen-like states, other vibrations, Auger capture and light, so a real one can be far larger. The carrier is taken to be in its band, though many oxides trap holes by themselves. A host's atom between the sites, with an empty site beside it, has sometimes just swung aside by about 1 Å, with its bonds whole. A small v is a vacancy.", "notes_with_values_in_HSE06_unless_they_name_another_method": ["In this host HSE06 traps a hole with no defect, about 0.35 eV from its band's edge. So a defect binds one only by as much as its level is deeper than that.", "Some of these results are doubtful; see the notes after them."], "band_gap_eV": {"HSE06": 5.62, "DD-r²SCAN": 6.33, "HISS": 6.49, "r²SCAN": 4.47}, "level_above_valence_band_eV": {"HSE06": 3.69, "DD-r²SCAN": 4.03, "HISS": 4.31, "r²SCAN": 2.88}, "distance_between_the_minima_u½Å": {"HSE06": 3.46, "DD-r²SCAN": 3.48, "HISS": 3.49, "r²SCAN": 3.44}, "longest_move_of_an_atom_Å": {"HSE06": 0.22, "DD-r²SCAN": 0.21, "HISS": 0.21, "r²SCAN": 0.22}, "part_of_each_relaxation_energy_from_ions_beyond_the_cell_eV": 0.29, "states": [{"charge": 3, "net_spin_μB": 0, "structure_in_HSE06": "One F lies on a 3-fold site of O, with 2 Zr at 2.16 to 2.30 Å, 1 Hf at 2.31 Å and 5 O at 2.53 to 2.79 Å. A 3-fold site of O is empty, 2.77 Å from the F.", "relaxation_energy_eV": {"HSE06": 1.21, "DD-r²SCAN": 1.24, "HISS": 1.3, "r²SCAN": 1.14}, "phonon_energy_meV": {"HSE06": 26, "DD-r²SCAN": 26, "HISS": 27, "r²SCAN": 25}, "Huang_Rhys_factor": {"HSE06": 39.0, "DD-r²SCAN": 40.0, "HISS": 42.0, "r²SCAN": 38.0}}, {"charge": 2, "net_spin_μB": 1, "structure_in_HSE06": "One F lies on a 3-fold site of O, with 2 Zr at 2.15 to 2.29 Å, 1 Hf at 2.29 Å and 5 O at 2.50 to 2.79 Å. A 3-fold site of O is empty, 2.79 Å from the F.", "relaxation_energy_eV": {"HSE06": 1.18, "DD-r²SCAN": 1.23, "HISS": 1.3, "r²SCAN": 1.09}, "phonon_energy_meV": {"HSE06": 26, "DD-r²SCAN": 26, "HISS": 27, "r²SCAN": 25}, "Huang_Rhys_factor": {"HSE06": 38.0, "DD-r²SCAN": 39.0, "HISS": 41.0, "r²SCAN": 35.0}}], "electron_capture": {"reaction": "F_O–v_O(+3) + e⁻ → F_O–v_O(+2)", "centre": "attractive", "energy_released_eV": {"HSE06": 1.92, "DD-r²SCAN": 2.3, "HISS": 2.18, "r²SCAN": 1.58}, "barrier_rests_on_an_extended_curve_in": "HSE06, DD-r²SCAN, HISS and r²SCAN", "barrier_on_the_curves_eV": {"r²SCAN": 0.07}, "Marcus's_barrier_eV": {"HSE06": 0.11, "DD-r²SCAN": 0.23, "HISS": 0.15, "r²SCAN": 0.05}, "emitted_light_eV": {"HSE06": 0.75, "DD-r²SCAN": 1.07, "HISS": 0.89, "r²SCAN": 0.5}, "its_width_at_0_K_eV": {"HSE06": 0.48, "DD-r²SCAN": 0.5, "HISS": 0.51}, "absorbed_light_that_frees_the_carrier_eV": {"HSE06": 3.13, "DD-r²SCAN": 3.55, "HISS": 3.49, "r²SCAN": 2.72}, "doubts_on_the_cross_section": "A value over 2.4e-14 cm² passes what s-wave scattering allows at 300 K, so it only shows that the capture is very fast.", "direct_multiphonon_cross_section_at_300_K_cm²": {"HSE06": 1.5e-14, "DD-r²SCAN": 6.4e-16, "HISS": 5.6e-15, "r²SCAN": 8.7e-14}, "its_range_among_the_hybrids_in_decades": 1.4, "in_HSE06": {"coupling_eV_per_u½Å": 0.023, "coupling_taken_at": "F_O–v_O(+2)", "Sommerfeld_factor_at_300_K": 28.0, "coefficient_at_300_K_cm³_per_s": 1.3e-07, "cross_section_cm²": {"150 K": 1.2e-14, "450 K": 2.2e-14}, "its_activation_energy_near_300_K_eV": 0.02}}, "hole_capture": {"reaction": "F_O–v_O(+2) + h⁺ → F_O–v_O(+3)", "centre": "repulsive", "energy_released_eV": {"HSE06": 3.69, "DD-r²SCAN": 4.03, "HISS": 4.31, "r²SCAN": 2.88}, "Marcus's_barrier_eV": {"HSE06": 1.31, "DD-r²SCAN": 1.58, "HISS": 1.75, "r²SCAN": 0.71}, "emitted_light_eV": {"HSE06": 2.49, "DD-r²SCAN": 2.79, "HISS": 3.01, "r²SCAN": 1.75}, "its_width_at_0_K_eV": {"HSE06": 0.5, "DD-r²SCAN": 0.51, "HISS": 0.52, "r²SCAN": 0.49}, "absorbed_light_that_frees_the_carrier_eV": {"HSE06": 4.87, "DD-r²SCAN": 5.26, "HISS": 5.61, "r²SCAN": 3.97}, "doubts_on_the_cross_section": "In HSE06 the capture releases over three times its relaxation energy, where one vibration gives far too little, and other routes usually take over.", "direct_multiphonon_cross_section_at_300_K_cm²": {"HSE06": "under 1e-24", "DD-r²SCAN": "under 1e-24", "HISS": "under 1e-24", "r²SCAN": "under 1e-24"}, "in_HSE06": {"coupling_eV_per_u½Å": 0.013, "coupling_taken_at": "F_O–v_O(+3)", "Sommerfeld_factor_at_300_K": 0.00048}}, "agreement_between_methods": {"the_level_lies": {"in the gap's upper half": "HSE06, DD-r²SCAN, HISS and r²SCAN"}, "the_lower_barrier_on_the_curves_is": {"the electron's": "HSE06, DD-r²SCAN, HISS and r²SCAN"}, "the_electron's_capture_is": {"inverted": "HSE06, DD-r²SCAN, HISS and r²SCAN"}, "the_hole's_capture_is": {"inverted": "HSE06, DD-r²SCAN, HISS and r²SCAN"}, "range_of_λ_among_the_hybrids_as_percent_of_its_mean": 8}, "atoms_in_HSE06": {"orbital_that_takes_the_carrier": "By Löwdin's projections at x = 0.5 and one k-point, which can make like atoms differ, it has 26% on Hf1 (mostly d), 26% on Zr2 (mostly d) and 16% on Hf3 (mostly d), and 3% on the half of the atoms that is furthest from the defect.", "bonds_and_near_distances_that_change_most_Å_from_+3_to_+2": ["Zr2–Hf1 4.137 → 3.911", "Hf3–Hf1 4.164 → 3.964", "Zr2–Hf3 3.860 → 3.669", "O11–Hf3 2.962 → 3.118", "Zr3–O1 2.318 → 2.192", "Zr2–O2 2.982 → 3.074", "O10–Hf1 2.034 → 2.125", "O1–Hf4 2.485 → 2.396", "Zr2–O9 2.067 → 2.134"], "shortest_distances_between_a_vacancy's_neighbours_Å": ["Zr–Hf 3.86 → 3.67 (3.43 in the perfect crystal)", "Zr–Hf 4.14 → 3.91 (3.72 in the perfect crystal)", "Hf–Hf 4.16 → 3.96 (3.77 in the perfect crystal)"], "columns": "atom | place at x = 0, in Å from the defect's middle | move to x = 1, in Å | moments at x = 0 and 1, in μB | Bader charges likewise", "nearest_atoms": ["F1 | -0.58 0.00 -1.26 | -0.04 -0.01 0.00 | 0.00 0.01 | -0.82 -0.83", "O1 | -0.09 -1.97 0.69 | -0.02 -0.20 -0.01 | 0.00 0.03 | -1.41 -1.43", "Zr1 | -1.54 1.79 -0.54 | 0.00 0.00 0.02 | 0.00 0.03 | 2.76 2.76", "Hf1 | 1.58 1.88 2.10 | -0.06 -0.10 -0.08 | 0.00 0.25 | 2.74 2.45", "Zr2 | 1.33 -1.14 -0.71 | -0.05 0.04 0.09 | 0.00 0.23 | 2.71 2.57", "Hf2 | -1.18 -1.08 -3.20 | 0.00 0.00 0.00 | 0.00 0.00 | 2.79 2.79", "Hf3 | -1.35 -1.08 2.07 | 0.10 0.03 -0.03 | 0.00 0.17 | 2.75 2.66", "O2 | 2.91 0.55 1.18 | 0.17 0.06 0.02 | 0.00 0.03 | -1.41 -1.40", "O3 | -0.49 0.10 3.53 | -0.10 -0.07 0.17 | 0.00 0.03 | -1.39 -1.39", "O4 | 0.14 -2.34 -1.88 | -0.01 0.03 0.01 | 0.00 0.00 | -1.37 -1.38", "O6 | -1.96 0.62 1.16 | -0.02 0.03 0.05 | 0.00 0.02 | -1.38 -1.39", "O7 | -0.04 2.56 0.77 | -0.04 0.07 -0.02 | 0.00 0.02 | -1.40 -1.40", "O8 | -3.18 0.68 -1.32 | -0.02 0.00 0.02 | 0.00 0.00 | -1.36 -1.36", "Zr3 | -1.48 -3.37 -0.53 | 0.00 0.00 -0.01 | 0.00 0.01 | 2.75 2.75", "Hf4 | 1.48 -3.38 2.00 | 0.00 -0.01 0.00 | 0.00 0.01 | 2.79 2.79", "O9 | 2.78 -2.06 -1.87 | -0.01 0.03 0.03 | 0.00 0.01 | -1.37 -1.37", "O10 | 2.78 3.07 3.25 | -0.03 -0.03 -0.02 | 0.00 0.01 | -1.36 -1.37", "O11 | -3.17 0.59 3.70 | -0.06 0.06 0.05 | 0.00 0.00 | -1.38 -1.37"]}, "curves_in_HSE06": {"columns": "x | Q in u½Å | the cell's energy in eV above its own minimum, of F_O–v_O(+3) | of F_O–v_O(+2). Brackets mark a point that the curve leaves out, as one charge's electrons are changing their state there or before it, and a dash one that wasn't obtained.", "points": ["-1.63 | -5.62 | 2.606 | –", "-1.20 | -4.16 | 1.405 | –", "-0.79 | -2.74 | 0.605 | (2.097)", "-0.39 | -1.34 | 0.143 | (1.561)", "0.00 | 0.00 | 0.000 | 0.893", "0.25 | 0.86 | 0.059 | 0.518", "0.50 | 1.73 | 0.233 | 0.235", "0.75 | 2.59 | 0.521 | 0.060", "1.00 | 3.46 | 0.921 | 0.000", "1.38 | 4.78 | 1.749 | 0.145", "1.78 | 6.15 | 2.864 | 0.604", "2.18 | 7.54 | 4.266 | 1.402", "2.60 | 8.99 | 6.009 | 2.600"]}, "host_crystal": {"primitive_cell_Å": ["0.0000 5.0511 0.0000", "-0.0077 0.0000 5.0781", "5.2654 0.0000 -0.0080"], "supercell_matrix": [[-2, 1, -1], [1, -2, -1], [-1, -2, 1]], "nearest_image_Å": 12.5, "means_over_directions_in_r²SCAN": {"optical_permittivity": 4.88, "static_permittivity": 23.6, "mean_longitudinal_optical_phonon_meV": 83}, "masses_of_one_band_and_valley_in_HSE06": {"electron": {"density_of_states": 1.8, "harmonic_mean": 1.8}, "hole": {"density_of_states": 2.5, "harmonic_mean": 1.7}}}, "notes_on_the_results": {"notes_with_values_in_HSE06_unless_they_name_another_method": ["This F_O–v_O(+2) lies 0.06 eV above the lowest that was found at that charge. The level between the two charges' lowest states is at 3.64 eV from the valence band's edge.", "In the search for starts this pair at +3 and +2 lay above its separated parts at every Fermi level, so there it isn't bound, and would last only while they can't move."]}, "run_times": ["HSE06 relaxation and search for lower electronic states in our DFT code, 3 runs (143 atoms): 28 to 32 s each on one H100.", "HSE06 in our DFT code: both charges' relaxations, the points of both curves, and the searches for lower electronic states (143 atoms): 283 s on one H100.", "HSE06 relaxation of the perfect supercell, and band edges in the primitive cell, in our DFT code (144 atoms): 24 s on one H200.", "HSE06 electron–phonon couplings with the band edges in our DFT code (143 atoms): 139 s on one H100.", "DD-r²SCAN in our DFT code: both charges' relaxations, the points of both curves, and the searches for lower electronic states (143 atoms): 301 s on one H100.", "DD-r²SCAN relaxation of the perfect supercell, and band edges in the primitive cell, in our DFT code (144 atoms): 31 s on one H200.", "HISS in our DFT code: both charges' relaxations, the points of both curves, and the searches for lower electronic states (143 atoms): 307 s on one H100.", "HISS relaxation of the perfect supercell, and band edges in the primitive cell, in our DFT code (144 atoms): 34 s on one H200.", "r²SCAN in our DFT code: both charges' relaxations, the points of both curves, and the searches for lower electronic states (143 atoms): 947 s on 32 vCPUs (AMD EPYC 9755).", "r²SCAN relaxation of the perfect supercell, and band edges in the primitive cell, in our DFT code (144 atoms): 30 s on 32 vCPUs (AMD EPYC)."]}